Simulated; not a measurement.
{"formula": "CsHgCl3", "space_group": "P3_2", "property": "relaxed structure and formation energy", "method": {"name": "r²SCAN+rVV10", "program": "dft"}, "notes": ["A learned potential took the relaxation's first steps, and DFT finished it. No distortion of lower symmetry was looked for, except any that an order of spins or orbitals brings, so the crystal may be unstable against one.", "The values with spin–orbit coupling rest on a further run, with no atom moved. All the others leave it out.", "The hull is built from a list of measured and predicted phases of these elements, in the same method. Most of those were relaxed by a learned potential and then loosely by DFT, which in a few left the potential's cell as it was.", "A label such as Cs1 counts that element's sites, in the structure's order.", "The formation energy is relative to bcc Cs, solid Hg and Cl₂ molecules.", "The gap of a halide in r²SCAN+rVV10 is typically 25 to 35% too narrow, by our tests."], "values": {"formation_energy_eV_per_atom": -1.502, "energy_above_hull_meV_per_atom": 0, "cohesive_energy_eV_per_atom": 2.59, "band_gap_eV": 1.5, "gap_is_direct": false, "least_direct_gap_eV": 1.75, "density_g_per_cm3": 4.74, "volume_Å3_per_atom": 30.82, "magnetic_order": "none", "formation_energy_with_spin_orbit_eV_per_atom": -1.499, "band_gap_with_spin_orbit_eV": 1.47, "least_direct_gap_with_spin_orbit_eV": 1.71, "dimensions_of_bonding": 3, "is_polar": true, "nearest_neighbours_Å": {"Hg–Cl": 2.42, "Cs–Cl": 3.53}, "neighbours": {"Cs1, Cs2 and Cs3": "12 Cl at 3.53 to 4.16 Å [CsCl₁₂ cuboctahedron]", "Hg1, Hg2 and Hg3": "6 Cl at 2.42 to 2.98 Å", "Cl1, Cl3, Cl4, Cl6, Cl7 and Cl9": "2 Hg (1 at 2.42 to 2.43 and 1 at 2.95 to 2.98 Å) (163 to 174° apart) and 4 Cs at 3.53 to 4.16 Å", "Cl2, Cl5 and Cl8": "2 Hg at 2.68 to 2.71 Å (167 to 178° apart) and 4 Cs at 3.54 to 3.95 Å"}, "lowest_mixture_of_other_formulas": [{"formula": "Cs4Hg3Cl10", "space_group": "I4/mmm", "share_of_atoms": 0.68, "formation_energy_eV_per_atom": -1.601, "structure_is_from": "Alexandria"}, {"formula": "CsHg2Cl5", "space_group": "P2_1/m", "share_of_atoms": 0.32, "formation_energy_eV_per_atom": -1.26, "structure_is_by_analogy": true}], "energy_above_that_mixture_meV_per_atom": -10}, "measured": ["Measured on CsHgCl3 (P21/c): volume 31.11 Å³/atom (diffraction)."], "structure": {"cell": {"a": 13.122, "c": 9.302}, "sites": [["Cs", "3a", 0.1014, 0.2234, 0], ["Cs", "3a", 0.1073, 0.5573, 0.6495], ["Cs", "3a", 0.4371, 0.2155, 0.6407], ["Hg", "3a", 0.1098, 0.5563, 0.1511], ["Hg", "3a", 0.1119, 0.8885, 0.8198], ["Hg", "3a", 0.4463, 0.222, 0.1513], ["Cl", "3a", 0.1019, 0.0446, 0.6923], ["Cl", "3a", 0.1073, 0.3872, 0.318], ["Cl", "3a", 0.1229, 0.7586, 0.9961], ["Cl", "3a", 0.2657, 0.5729, 0.9962], ["Cl", "3a", 0.2842, 0.223, 0.3315], ["Cl", "3a", 0.2976, 0.0809, 0.9913], ["Cl", "3a", 0.4187, 0.3967, 0.9769], ["Cl", "3a", 0.469, 0.0613, 0.3054], ["Cl", "3a", 0.6127, 0.3863, 0.266]], "relaxed_in": "r²SCAN+rVV10", "before_relaxation": {"source": "a calculated one from the Materials Project", "space_group": "P3_2", "cell": {"a": 13.387, "c": 9.47}, "sites": [["Cs", "3a", 0.1008, 0.2208, 0], ["Cs", "3a", 0.1054, 0.556, 0.6476], ["Cs", "3a", 0.4347, 0.2152, 0.64], ["Hg", "3a", 0.109, 0.5548, 0.1496], ["Hg", "3a", 0.1118, 0.8873, 0.8157], ["Hg", "3a", 0.4459, 0.2204, 0.153], ["Cl", "3a", 0.1005, 0.0417, 0.6992], ["Cl", "3a", 0.1056, 0.3833, 0.3109], ["Cl", "3a", 0.1248, 0.766, 0.9939], ["Cl", "3a", 0.2626, 0.578, 0.9965], ["Cl", "3a", 0.2848, 0.2205, 0.3332], ["Cl", "3a", 0.304, 0.0869, 0.9908], ["Cl", "3a", 0.414, 0.401, 0.9748], ["Cl", "3a", 0.4736, 0.0624, 0.3029], ["Cl", "3a", 0.6092, 0.3848, 0.2568]]}}, "notes_on_the_results": {"notes": ["Through its 6 Cl, each Hg shares corners with 6 Hg (Hg–Cl–Hg 163 to 178°). That count leaves out Cs.", "Another structure of this formula, one from the Materials Project in space group Cmce, lies 2 meV per atom above the crystal, which counts as a tie, and its volume is about 2% smaller.", "The relaxed crystal is itself among the listed phases, one from the Materials Project, and the Materials Project or the COD lists a sample in its space group.", "No moments survive from a start with parallel spins.", "The band gap is indirect, from a point near k = (0, 0, 0.42) to Γ. At their nearest, the two edges' k-points lie 0.28 Å⁻¹ apart. The least direct gap lies at a point near k = (0, 0, 0.15). Here k is in the reciprocal axes of the conventional cell."], "on_the_method": {"known_error": "On compounds with a large volume per atom in our tests, it missed measured formation enthalpies by 0.06 eV per atom and volumes by 1.7% on average. Its competing phases and elements may have used any of our builds. Put on one zero, their energies agreed within 0.13 meV per atom in nine of ten, but about one magnetic run in fifty ended in another state."}}, "run_times": {"relaxation_and_ground_state": ["The learned potential PET-MAD, first guess at the structure, which DFT may not use (45 atoms): 14 s on 4 vCPUs (AMD EPYC).", "r²SCAN+rVV10 single point, 3 runs (45 atoms): from 15 s (9 k-points, spin-polarised) to 38 s (36 k-points) on 16 vCPUs (AMD EPYC), summing to 69 s.", "r²SCAN+rVV10 relaxation (45 atoms, 9 k-points, 6 steps): 28 s on 16 vCPUs (AMD EPYC).", "r²SCAN+rVV10 single point with band energies, 3 runs (45 atoms, 9 k-points): from 25 s (bands at 13 k-points) to 30 s (bands at 14 k-points) on 16 vCPUs (AMD EPYC), summing to 81 s.", "r²SCAN+rVV10+SOC single point with band energies (45 atoms, 9 k-points, bands at 9 k-points): 1.9 min on 16 vCPUs (AMD EPYC).", "Together these used 79 vCPU-minutes."]}}